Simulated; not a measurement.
{"formula": "Li2TiOS2", "space_group": "P2_1/c", "property": "spin–orbit splittings at the band edges", "method": {"name": "r²SCAN with spin–orbit coupling", "program": "dft", "known_error": "In our tests on 11 semiconductors with no atom heavier than tellurium, r²SCAN's split-off energies were typically 5% under the measured ones (in Carrier and Wei, arXiv:cond-mat/0403409), while its gaps are usually too narrow, and its spin splittings have had only one test against measurement (Sakano et al., arXiv:1205.3005)."}, "notes": ["The bands, and so the gap, were made self-consistent with spin–orbit coupling, with no atom moved.", "The crystal has an inversion, which with time reversal keeps every level twofold, so no band's spins are split.", "Coordinates of k are in the reciprocal axes of the conventional cell.", "The remaining notes are on the crystal's structure and ground state.", "The gap in r²SCAN is typically 20 to 30% too narrow, by our tests."], "values": {"r²SCAN_gap_without_the_coupling_eV": 2.57, "r²SCAN_gap_with_the_coupling_eV": 2.56, "valence_top_at": "near k = (0.37, 0, −0.54)", "conduction_bottom_at": "near k = (0.5, 0.33, 0)", "valence_spin_splitting_meV": 0, "valence_spin_splitting_coefficient_α_eV_Å": 0, "conduction_spin_splitting_meV": 0, "conduction_spin_splitting_coefficient_α_eV_Å": 0}, "structure": {"cell": {"a": 6.434, "b": 12.456, "c": 5.539, "beta": 113.94}, "sites": [["Li", "4e", 0.0891, 0.1391, 0.0499], ["Li", "4e", 0.2911, 0.5563, 0.1759], ["Ti", "4e", 0.484, 0.1811, 0.6379], ["O", "4e", 0.4639, 0.6947, 0.1659], ["S", "4e", 0.1204, 0.1439, 0.5459], ["S", "4e", 0.2927, 0.5483, 0.6341]], "relaxed_in": "r²SCAN", "starting_structure": "a calculated one from the Materials Project"}, "ground_state": {"method": "r²SCAN", "program": "dft", "energy_above_hull_meV_per_atom": 61, "magnetic_order": "none"}, "notes_on_the_results": {"notes": ["Without the coupling, neither edge is a threefold level that lies clear of the other bands, so no split-off energy is given."]}, "run_times": {"this_property": ["r²SCAN+SOC single point with band energies (24 atoms, 24 k-points, with a search for the band edges over many further k-points): 33 s on 16 vCPUs (Intel Xeon)."]}}